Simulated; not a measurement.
{"material": "CuZn(110) on Mo-ended SrMoO₃(001) (cubic perovskite structure)", "family": "metal films on metallic oxides", "design": {"metal": "CuZn(110)", "substrate": "SrMoO3(001):Mo"}, "interface": "CuZn(110) on Mo-ended SrMoO₃(001) (cubic perovskite structure)", "metal_structure": "caesium chloride", "model": "A clean film on a clean face, at 0 K. It is strained to a common cell with at least six of its atoms to a layer, and never to a smaller one or a multiple of that, even where the two lattices match, so it usually meets the face at many different sites. The work of adhesion is the work to part them, or twice the metal's surface energy if that is less. The contact angle follows from it by the Young–Dupré equation.", "method": "r²SCAN+rVV10 with PAW at 450 eV, in the DFT code. The learned potential PET-MAD searched for the face's reconstruction and the film's placing, and DFT relaxed the lowest that it found, with the ceramic's lower half held and the film's outer layers rigid. There is no dipole correction. Each material's crystal and surface energy, and an insulator's band edges, were calculated once beforehand, and aren't among this design's timed runs.", "check_against_measurements": {"summary": "No measurement of wetting was found for these crystals, so the values are unchecked. On insulating oxides and halides, the same method's changes were 0.73 J/m² off, against 0.84 for predicting none.", "properties": {}}, "warnings": ["This face's ending names its highest atoms, or an ionic crystal's highest cation, which needn't make up its whole outer plane.", "The film is perfectly ordered, and none of its elements is let gather at a face. Its contact angle is only formal."], "caution": "Some of these results are doubtful; see the notes after them.", "work_of_adhesion_J_per_m2": 1.58, "work_to_part_J_per_m2": 1.58, "work_to_part_before_sides_relax_J_per_m2": 1.96, "work_to_part_by_PET_MAD_J_per_m2": 1.17, "given_back_as_sides_relax_J_per_m2": {"film": 0.03, "ceramic": 0.35}, "contact_angle_degrees": 91, "metal_surface_energy_J_per_m2": 1.61, "ceramic_surface_energy_mean_of_both_faces_J_per_m2": 1.56, "first_layer_above_highest_ceramic_atom_angstrom": 2.42, "first_layer_to_nearest_ceramic_atom": {"Cu–Sr": {"least_angstrom": 4.58, "mean_angstrom": 4.8, "film_atoms": 4, "film_atoms_near_the_least": 3, "near_means_within_angstrom": 0.35}, "Cu–O": {"least_angstrom": 3.08, "mean_angstrom": 3.21, "film_atoms": 4, "film_atoms_near_the_least": 4, "near_means_within_angstrom": 0.35}, "Cu–Mo": {"least_angstrom": 2.61, "mean_angstrom": 3.05, "film_atoms": 4, "film_atoms_near_the_least": 2, "near_means_within_angstrom": 0.35}, "Zn–Sr": {"least_angstrom": 4.48, "mean_angstrom": 4.51, "film_atoms": 4, "film_atoms_near_the_least": 4, "near_means_within_angstrom": 0.35}, "Zn–O": {"least_angstrom": 2.36, "mean_angstrom": 2.49, "film_atoms": 4, "film_atoms_near_the_least": 4, "near_means_within_angstrom": 0.35}, "Zn–Mo": {"least_angstrom": 2.85, "mean_angstrom": 2.86, "film_atoms": 4, "film_atoms_near_the_least": 4, "near_means_within_angstrom": 0.35}}, "in_the_top_angstrom_of_a_cell_of_the_bare_face": "2 O and 1 Mo", "area_angstrom2": 47.1, "film_principal_strains": [0.0222, -0.0363], "angle_as_laid_between_film_shortest_in_plane_bond_and_face_shortest_repeat_degrees": 11.3, "k_mesh": [5, 3, 1], "crystals": ["SrMoO₃ is indexed in Pm-3m, with a = 3.961 Å, as DFT relaxed it. It started from the Materials Project's entry mp-18747, which PET-MAD relaxed first.", "CuZn is indexed in Pm-3m, with a = 2.906 Å, as DFT relaxed it. It started from the Crystallography Open Database's entry 9008814, which PET-MAD relaxed first."], "structure_relaxed_by_PET_MAD": {"cell_angstrom": [[3.961, 3.961, 0.0], [-7.922, 3.961, 0.0], [0.0, 0.0, 29.787]], "elements": ["Sr", "Sr", "Sr", "O", "O", "O", "Mo", "Mo", "Mo", "O", "O", "O", "O", "O", "O", "Sr", "Sr", "Sr", "O", "O", "O", "Mo", "Mo", "Mo", "O", "O", "O", "O", "O", "O", "Sr", "Sr", "Sr", "O", "O", "O", "Mo", "Mo", "Mo", "O", "O", "O", "O", "O", "O", "Zn", "Zn", "Zn", "Zn", "Cu", "Cu", "Cu", "Cu", "Zn", "Zn", "Zn", "Zn", "Cu", "Cu", "Cu", "Cu", "Zn", "Zn", "Zn", "Zn", "Cu", "Cu", "Cu", "Cu", "Zn", "Zn", "Zn", "Zn", "Cu", "Cu", "Cu", "Cu"], "positions_angstrom": [[-1.969, 5.946, 5.728], [-5.93, 5.946, 5.728], [-1.969, 1.985, 5.728], [-3.965, 3.96, 5.5], [3.957, 3.96, 5.5], [-0.004, 3.96, 5.5], [-3.962, 3.962, 7.504], [-0.0, 0.001, 7.504], [-0.0, 3.962, 7.504], [-1.981, 3.962, 7.519], [-5.942, 3.962, 7.519], [1.98, 3.962, 7.519], [-3.961, 5.942, 7.52], [0.0, 1.981, 7.52], [-3.961, 1.981, 7.52], [-1.98, 5.941, 9.514], [1.98, 1.98, 9.514], [-1.98, 1.98, 9.514], [-3.961, 3.961, 9.514], [0.0, 0.0, 9.514], [-0.0, 3.961, 9.514], [-3.965, 3.966, 11.48], [0.001, 0.0, 11.481], [0.008, 3.955, 11.48], [-1.978, 3.962, 11.481], [-5.944, 3.958, 11.453], [1.987, 3.965, 11.452], [-3.954, 5.945, 11.451], [0.002, 1.975, 11.452], [-3.957, 1.98, 11.481], [-2.013, 5.977, 13.579], [-5.937, 5.943, 13.687], [-1.938, 1.942, 13.59], [-4.022, 4.031, 13.436], [-7.922, 3.962, 13.488], [0.073, 3.895, 13.44], [-3.922, 3.934, 15.443], [-7.9, 3.952, 15.554], [-0.033, 4.006, 15.444], [-1.974, 3.966, 15.267], [-5.93, 3.943, 15.448], [1.982, 3.987, 15.463], [-3.928, 5.94, 15.452], [-0.011, 1.989, 15.462], [-3.955, 1.983, 15.266], [-4.322, 10.267, 17.724], [-7.333, 13.302, 17.807], [-2.325, 12.262, 17.716], [-9.32, 11.314, 17.814], [-3.853, 7.834, 18.201], [-6.863, 10.847, 18.072], [-1.867, 9.811, 18.288], [-4.784, 12.729, 18.07], [-2.9, 8.822, 20.236], [-5.842, 11.807, 20.168], [-0.878, 10.842, 20.238], [-7.827, 9.826, 20.168], [-5.377, 9.354, 19.878], [-8.334, 12.318, 20.071], [-3.351, 11.298, 20.007], [-6.325, 14.266, 19.933], [-4.356, 10.318, 22.232], [-7.327, 13.289, 22.232], [-2.375, 12.299, 22.232], [-9.307, 11.308, 22.232], [-3.861, 7.843, 22.232], [-6.832, 10.813, 22.232], [-1.88, 9.823, 22.232], [-4.851, 12.794, 22.232], [-2.871, 8.833, 24.286], [-5.841, 11.804, 24.286], [-0.89, 10.813, 24.286], [-7.822, 9.823, 24.286], [-5.346, 9.328, 24.287], [-8.317, 12.299, 24.287], [-3.366, 11.308, 24.287], [-6.336, 14.279, 24.287]]}, "structure_relaxed_by_DFT": {"cell_angstrom": [[3.961, 3.961, 0.0], [-7.922, 3.961, 0.0], [0.0, 0.0, 29.787]], "elements": ["Sr", "Sr", "Sr", "O", "O", "O", "Mo", "Mo", "Mo", "O", "O", "O", "O", "O", "O", "Sr", "Sr", "Sr", "O", "O", "O", "Mo", "Mo", "Mo", "O", "O", "O", "O", "O", "O", "Sr", "Sr", "Sr", "O", "O", "O", "Mo", "Mo", "Mo", "O", "O", "O", "O", "O", "O", "Zn", "Zn", "Zn", "Zn", "Cu", "Cu", "Cu", "Cu", "Zn", "Zn", "Zn", "Zn", "Cu", "Cu", "Cu", "Cu", "Zn", "Zn", "Zn", "Zn", "Cu", "Cu", "Cu", "Cu", "Zn", "Zn", "Zn", "Zn", "Cu", "Cu", "Cu", "Cu"], "positions_angstrom": [[-1.969, 5.946, 5.728], [-5.93, 5.946, 5.728], [-1.969, 1.985, 5.728], [-3.965, 3.96, 5.5], [3.957, 3.96, 5.5], [-0.004, 3.96, 5.5], [-3.962, 3.962, 7.504], [-0.0, 0.001, 7.504], [-0.0, 3.962, 7.504], [-1.981, 3.962, 7.519], [-5.942, 3.962, 7.519], [1.98, 3.962, 7.519], [-3.961, 5.942, 7.52], [0.0, 1.981, 7.52], [-3.961, 1.981, 7.52], [-1.98, 5.941, 9.514], [1.98, 1.98, 9.514], [-1.98, 1.98, 9.514], [-3.961, 3.961, 9.514], [0.0, 0.0, 9.514], [0.0, 3.961, 9.514], [-3.966, 3.968, 11.468], [-0.004, 0.006, 11.463], [0.002, 3.962, 11.466], [-1.982, 3.965, 11.459], [-5.946, 3.965, 11.439], [1.98, 3.965, 11.436], [-3.964, 5.948, 11.44], [-0.002, 1.983, 11.436], [-3.963, 1.985, 11.46], [-2.0, 5.968, 13.565], [-5.951, 5.956, 13.617], [-1.969, 1.977, 13.577], [-3.99, 3.995, 13.4], [-7.933, 3.978, 13.413], [0.027, 3.94, 13.404], [-3.949, 3.956, 15.441], [-7.913, 3.959, 15.522], [-0.04, 4.01, 15.444], [-1.986, 3.976, 15.266], [-5.955, 3.966, 15.39], [1.978, 3.987, 15.424], [-3.958, 5.962, 15.39], [-0.018, 1.992, 15.423], [-3.967, 1.994, 15.267], [-4.317, 10.246, 17.737], [-7.29, 13.271, 17.853], [-2.308, 12.252, 17.742], [-9.294, 11.271, 17.858], [-3.839, 7.817, 18.124], [-6.838, 10.818, 18.008], [-1.845, 9.783, 18.192], [-4.76, 12.694, 18.02], [-2.898, 8.83, 20.162], [-5.852, 11.811, 20.102], [-0.895, 10.841, 20.162], [-7.833, 9.829, 20.1], [-5.373, 9.355, 19.927], [-8.336, 12.318, 20.053], [-3.366, 11.302, 19.984], [-6.34, 14.276, 19.987], [-4.357, 10.316, 22.149], [-7.327, 13.287, 22.149], [-2.376, 12.297, 22.149], [-9.308, 11.307, 22.149], [-3.862, 7.841, 22.149], [-6.832, 10.812, 22.149], [-1.881, 9.821, 22.149], [-4.852, 12.792, 22.149], [-2.871, 8.831, 24.204], [-5.842, 11.802, 24.204], [-0.891, 10.812, 24.204], [-7.823, 9.821, 24.204], [-5.347, 9.326, 24.204], [-8.318, 12.297, 24.204], [-3.366, 11.307, 24.204], [-6.337, 14.277, 24.204]]}, "notes_on_the_results": {"known_limit": "There is no Hubbard U, and no spin unless the metal is a magnet, so the oxide's metal ions at the cut face may be poorly described. "}, "run_times": ["search of a film's placings with PET-MAD (77 atoms): 58 s on 16 vCPUs (AMD EPYC).", "r²SCAN+rVV10 relaxation of a slab, 5 runs (32 to 77 atoms): 44 to 209 s each on 16 vCPUs (AMD EPYC)."]}